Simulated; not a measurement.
{"formula": "Cs4Au3Tl", "space_group": "Pmm2", "property": "relaxed structure and formation energy", "method": {"name": "r²SCAN", "program": "our DFT code", "known_error": "On alloys and other crystals with few anions or none in our tests, it missed measured formation enthalpies by 0.05 eV per atom and volumes by 1.5% on average. Its competing phases and elements may have used any of our builds. Put on one zero, their energies agreed within 0.13 meV per atom in nine of ten, but about one magnetic run in fifty ended in another state."}, "notes": ["A learned potential took the relaxation's first steps, and DFT finished it. No distortion of lower symmetry was looked for, except any that an order of spins or orbitals brings, so the crystal may be unstable against one.", "The values with spin–orbit coupling rest on a further run, with no atom moved. All the others leave it out. In our tests on six compounds, our DFT code and VASP differed by 0.01 eV per atom on average in the coupling's effect on the formation energy.", "The hull is built from a list of measured and predicted phases of these elements, in the same method. Most of those were relaxed by a learned potential and then loosely by DFT, which in a few left the potential's cell as it was.", "In our tests the cohesive energies of 22 transition metals missed by 0.4 eV per atom on average, and a compound carries its elements' errors in proportion.", "Without spin–orbit coupling, which lowers free atoms of Tl, Pb, Bi and Po, the cohesive energy is too high.", "The states at the Fermi level are averaged over about 0.1 eV.", "A label such as Cs1 counts that element's sites, in the structure's order.", "The formation energy is relative to bcc Cs, fcc Au and hcp Tl.", "Our list of phases has no other structure of this formula, so none was compared."], "structure": {"cell": {"a": 4.992, "b": 5.196, "c": 13.383}, "sites": [["Cs", "1a", 0, 0, 0], ["Cs", "1b", 0, 0.5, 0.4789], ["Cs", "1c", 0.5, 0, 0.6787], ["Cs", "1d", 0.5, 0.5, 0.2172], ["Au", "1a", 0, 0, 0.2886], ["Au", "1b", 0, 0.5, 0.7902], ["Au", "1c", 0.5, 0, 0.4041], ["Tl", "1d", 0.5, 0.5, 0.892]], "relaxed_in": "r²SCAN", "before_relaxation": {"source": "a calculated one from the Alexandria database", "space_group": "Pmm2", "cell": {"a": 5.155, "b": 5.173, "c": 13.544}, "sites": [["Cs", "1a", 0, 0, 0], ["Cs", "1b", 0, 0.5, 0.4789], ["Cs", "1c", 0.5, 0, 0.6832], ["Cs", "1d", 0.5, 0.5, 0.2199], ["Au", "1a", 0, 0, 0.2883], ["Au", "1b", 0, 0.5, 0.7951], ["Au", "1c", 0.5, 0, 0.4097], ["Tl", "1d", 0.5, 0.5, 0.8954]]}}, "values": {"formation_energy_eV_per_atom": -0.278, "energy_above_hull_meV_per_atom": 47, "cohesive_energy_eV_per_atom": 2.16, "band_gap_eV": 0.0, "states_at_fermi_level_per_eV_per_atom": 0.38, "unenhanced_sommerfeld_coefficient_mJ_per_K2_per_mol_of_atoms": 0.9, "density_g_per_cm3": 6.35, "volume_Å3_per_atom": 43.39, "magnetic_order": "none", "formation_energy_with_spin_orbit_eV_per_atom": -0.267, "band_gap_with_spin_orbit_eV": 0.0, "states_at_fermi_level_with_spin_orbit_per_eV_per_atom": 0.3, "dimensions_of_bonding": 3, "is_polar": true, "nearest_neighbours_Å": {"Au–Tl": 2.84, "Au–Au": 2.94, "Cs–Au": 3.61}, "neighbours": {"Cs1": "3 Au (2 at 3.83 and 1 at 3.86 Å), 4 Tl at 3.88 Å and 4 Cs at 4.63 Å", "Cs2": "7 Au (2 at 3.64, 4 at 3.74 and 1 at 4.17 Å) and 6 Cs (2 at 4.30 and 4 at 4.49 Å)", "Cs3": "5 Au (1 at 3.68 and 4 at 3.90 Å), 2 Tl at 3.86 Å and 4 Cs at 4.49 Å", "Cs4": "6 Au (2 at 3.61 and 4 at 3.73 Å), 6 Cs (2 at 4.30 and 4 at 4.63 Å) and 1 Tl at 4.35 Å", "Au1 and Au3": "2 Au at 2.94 Å (116° apart) and 7 Cs at 3.61 to 3.86 Å", "Au2": "2 Tl at 2.84 Å (123° apart) and 7 Cs (2 at 3.83, 4 at 3.90 and 1 at 4.17 Å)", "Tl": "2 Au at 2.84 Å (123° apart) and 7 Cs (2 at 3.86, 4 at 3.88 and 1 at 4.35 Å)"}, "lowest_mixture_of_other_formulas": [{"formula": "CsAu", "space_group": "Cmcm", "share_of_atoms": 0.75, "formation_energy_eV_per_atom": -0.366, "structure_is_from": "Alexandria"}, {"formula": "CsTl", "space_group": "Cmce", "share_of_atoms": 0.25, "formation_energy_eV_per_atom": -0.201, "structure_is_by_analogy": true}], "energy_above_that_mixture_meV_per_atom": 47}, "notes_on_the_results": {"notes": ["The CsAu in the mixture lies 6 meV per atom below a measured form, which is in space group Pm-3m (COD 1517937).", "The relaxed crystal is itself among the listed phases, one from Alexandria.", "No lower state came from starting with parallel spins. The first, coarse run had moments, which died in the relaxation."]}, "run_times": {"relaxation_and_ground_state": ["The learned potential PET-MAD, first guess at the structure, which DFT may not use (8 atoms): 13 s on 4 vCPUs (Intel Xeon).", "Our DFT code, r²SCAN single point, 4 runs (8 atoms): from 16 s (100 k-points, light settings) to 61 s (100 k-points, spin-polarised, light settings) on 4 vCPUs (Intel Xeon), summing to 2.1 min.", "Our DFT code, r²SCAN relaxation, 3 runs (8 atoms): from 22 s (240 k-points, 4 steps) to 47 s (100 k-points, spin-polarised, 6 steps) on 16 vCPUs (Intel Xeon), summing to 1.8 min.", "Our DFT code, r²SCAN single point with band energies (8 atoms, 128 k-points, bands at 144 k-points): 28 s on 16 vCPUs (Intel Xeon).", "Our DFT code, r²SCAN single point with density of states (8 atoms, 64 k-points, 512-point k-mesh for the density of states): 13 s on 16 vCPUs (Intel Xeon).", "Our DFT code, r²SCAN+SOC single point with density of states (8 atoms, 64 k-points, 512-point k-mesh for the density of states): 35 s on 16 vCPUs (Intel Xeon).", "Together these used 59 vCPU-minutes."]}}